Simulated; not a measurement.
{"formula": "Cu3VTe3S", "space_group": "R3m", "property": "orbital make-up of the electronic states", "method": {"name": "r²SCAN, with Löwdin's projections of the states", "program": "our DFT code", "known_error": "In our tests on 61 crystals, our DFT code and VASP agreed within 0.05 eV on a centre and 1 point on a share nine times in ten, but another choice of orbitals often changes a share by 10 to 60% of itself, and typically moves a centre by 0.1 eV, or by 0.3 for an early metal's d and 0.7 for a metal's p."}, "notes": ["Our DFT code projects the states on free atoms' orbitals, made orthogonal by Löwdin's method, and our own script averages over energy, so counts and shares are approximate.", "A shell's centre is the mean energy of the middle 80% of its filled states, over all its element's atoms, and its marks are the means around their 10% and 90% points. Its count includes its share of the bonds, so a formally empty shell has one too.", "Energies are from the valence-band top, and states are counted down to −12 eV, or −17 for V 3d, Te 5s, Te 5p and S 3p. A shell may have gaps between its marks, so its centre is a mean and needn't be a level. Weight in a distant band can pull a mark far out, and the centre too.", "The shares of the highest filled and the lowest empty state are means over any states that are degenerate with them. Those within 0.3 eV can differ, since a flatter band nearby can outweigh that state.", "The rest of the states lies in shells that aren't named, such as most elements' outer s, or in no orbital, as between the atoms. Most metals' empty p shells aren't projected on, so their neighbours' counts and shares take in part of that weight.", "These states are calculated without spin–orbit coupling, which would split Te 5p.", "The remaining notes are on the crystal's structure and ground state.", "r²SCAN puts Cu's and Ag's filled d levels too high, so such a compound's gap is typically 0.6 to 1.1 eV too narrow, and can close."], "structure": {"cell": {"a": 8.055, "c": 10.308}, "sites": [["Cu", "9b", 0.1599, 0.8401, 0], ["V", "3a", 0, 0, 0.1677], ["Te", "9b", 0.1727, 0.8273, 0.2496], ["S", "3a", 0, 0, 0.9538]], "relaxed_in": "r²SCAN", "starting_structure": "a calculated one, made by putting other elements into a structure from the Materials Project or the Crystallography Open Database and relaxing it with the learned potential PET-OMat"}, "values": {"filled_shells": {"Cu 3d": {"electrons_per_atom": 9.7, "centre_eV": -2.89, "lower_mark_eV": -4.2, "upper_mark_eV": -1.7}, "V 3d": {"electrons_per_atom": 4.0, "centre_eV": -2.45, "lower_mark_eV": -5.6, "upper_mark_eV": -0.9}, "Te 5s": {"electrons_per_atom": 1.8, "centre_eV": -11.67, "lower_mark_eV": -12.2, "upper_mark_eV": -7.7}, "Te 5p": {"electrons_per_atom": 4.5, "centre_eV": -3.17, "lower_mark_eV": -5.1, "upper_mark_eV": -0.9}, "S 3p": {"electrons_per_atom": 4.7, "centre_eV": -4.42, "lower_mark_eV": -5.7, "upper_mark_eV": -1.5}}, "shares_within_0.3_eV_of_the_valence_band_top_percent": {"Te 5p": 64, "Cu 3d": 25, "S 3p": 5, "V 3d": 1, "the rest": 4}, "shares_within_0.3_eV_of_the_conduction_band_bottom_percent": {"V 3d": 67, "Te 5p": 17, "Cu 3d": 7, "S 3p": 4, "Te 5s": 1, "the rest": 5}, "shares_of_the_highest_filled_state_percent": {"Te 5p": 73, "Cu 3d": 23, "the rest": 3}, "shares_of_the_lowest_empty_state_percent": {"V 3d": 64, "Te 5p": 18, "Cu 3d": 8, "S 3p": 2, "Te 5s": 1, "the rest": 6}}, "ground_state": {"method": "r²SCAN", "program": "our DFT code", "energy_above_hull_meV_per_atom": 3, "magnetic_order": "none"}, "run_times": {"this_property": ["Our DFT code, r²SCAN single point with density of states (8 atoms, 5×5×5 k-mesh, 10×10×10 k-mesh for the density of states): 20 s on 16 vCPUs (AMD EPYC)."]}}